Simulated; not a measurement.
{"property": "charge levels of a point defect", "host": "monoclinic HfO₂", "formula": "HfO2", "space_group": "P2_1/c", "defect": "Sr on a site of Hf", "symbol": "Sr_Hf", "method": "The defects' values and the gaps are calculated by DFT, and not measured. The main ones are the hybrid HSE06's, with PBE0's and r²SCAN's beside them where those were obtained. The program is the DFT code, a plane-wave PAW code, at 420 eV, with one mean-value k-point in each supercell. In every functional the cell is held at r²SCAN's lattice, and the host's sites and the distances between them are r²SCAN's. At each charge r²SCAN relaxed many starts in the small cell (sites, bonds made or broken, spins and random moves), and the best of those in the main cell. HSE06 then relaxed the best few at the charges that might be stable, with further starts where a carrier might settle on one atom. PBE0, whose gap is wider, relaxed HSE06's lowest states again. Charged cells have Kumagai and Oba's correction (Phys. Rev. B 89, 195205), by our own code, with the static permittivity. Band edges are the perfect crystal's in the same functional, a hybrid's from a coarse mesh plus r²SCAN's change to a fine one, and they aren't shifted to the measured gap. As a check of the size, r²SCAN's lowest structures were relaxed again in the large cell. There is no spin–orbit coupling, dispersion term or vibrational energy. Each run's spin is collinear and fixed. Open shells with no net spin were tried only on dangling bonds in a covalent crystal, or where some moments had turned over by themselves. Holes on separate anions were mostly tried only with parallel spins, so their net spin is undecided.", "known_error": "Against 60 measured levels of pairs, most of them in Si and none a deep one in an oxide, this method's HSE06 missed by 0.09 eV on average and by at most 0.42, so close levels or spins may be in the wrong order, and 14 of the 60 came out metastable or at or beyond a band's edge. Against 18 measured binding energies HSE06 missed by 0.21 eV on average and by at most 0.74, nearly always binding too strongly. Other functionals' values weren't checked against measurements. Levels in wide-gap oxides and nitrides are probably less sure, since they move with the share of exact exchange. The large cell moved about 95% of r²SCAN's levels and bindings by 0.09 eV or less, though it tends to move a layered host's further. Searching 61 defects again, with three times the random moves, found a lower state in HSE06 for 5 of them, by 0.2 to 0.5 eV, and at 7 of 183 stable charges.", "definitions": "Each charge has the lowest sites, shape and spin that were found for it, so a level may join states on unlike sites. Levels are thermodynamic. Stable charges, structures and unlabelled values are HSE06's. A level at or just beyond an edge is of a localised state, and may lie inside the real gap, above all where HSE06's is too narrow. Another functional's values are for the same charges, from its own valence band, and may lie outside its own gap. They're left out where no such state was obtained in it, or its lowest isn't counted. A state isn't counted if a carrier has over 30% of its weight spread on the far half of the atoms, so shallow, hydrogen-like levels are missing, and such a donor or acceptor shows as charged across the gap. Nor is one in which the host breaks down at an extreme charge, by joining its anions with more holes than the parts bring or by further atoms leaving their sites, though most that have a milder charge's shape do count, as do most pairs with v_O at +2. Such states weren't searched in full. A state's energy is its cell's less the perfect cell's, with its electrons exchanged at the valence band's top and no reservoir for its atoms. Its nearest atoms are in Å from its middle. An atom's moment is the spin in its share of the cell, which can be a neighbour's dangling bond's. A small v is a vacancy.", "notes_with_values_in_HSE06_unless_they_name_another_method": ["Some of these results are doubtful; see the notes after them."], "band_gap_eV": {"HSE06": 5.69, "PBE0": 6.45, "r2SCAN": 4.59}, "stable_charges_in_HSE06": [2, 1, 0, -2], "charge_transition_levels": [{"transition": "(+2/+1)", "above_valence_band_eV": {"HSE06": 0.38, "PBE0": 0.76, "r2SCAN": -0.19, "r2SCAN_in_the_large_cell": -0.18}, "below_conduction_band_in_HSE06_eV": 5.3}, {"transition": "(+1/0)", "above_valence_band_eV": {"HSE06": 0.59, "PBE0": 0.97, "r2SCAN": -0.08, "r2SCAN_in_the_large_cell": -0.08}, "below_conduction_band_in_HSE06_eV": 5.1}, {"transition": "(0/-2)", "above_valence_band_eV": {"HSE06": 1.21, "PBE0": 1.59, "r2SCAN": 0.41, "r2SCAN_in_the_large_cell": 0.42}, "below_conduction_band_in_HSE06_eV": 4.48}], "levels_of_metastable_charges_between": [{"transition": "(0/-1)", "above_valence_band_eV": {"HSE06": 1.33, "PBE0": 1.72, "r2SCAN": 0.38, "r2SCAN_in_the_large_cell": 0.38}, "below_conduction_band_in_HSE06_eV": 4.36}, {"transition": "(-1/-2)", "above_valence_band_eV": {"HSE06": 1.08, "PBE0": 1.47, "r2SCAN": 0.44, "r2SCAN_in_the_large_cell": 0.46}, "below_conduction_band_in_HSE06_eV": 4.6}], "states": [{"method": "HSE06", "charge": 2, "stable_for_fermi_levels_eV": [0.0, 0.38], "net_spin_μB": 2, "structure": "One Sr lies on a 7-fold site of Hf, with 7 O at 2.29 to 2.93 Å. Of the host's other atoms, these have drawn together: O–O from 2.79 to 1.45 Å. Its largest moments, in μB, are 0.67 on O, 0.57 on O, 0.39 on O and 0.29 on O.", "energy_eV": {"HSE06": 12182.012}, "of_which_Kumagai_Oba_correction_eV": 0.138, "nearest_atoms": ["Sr 0.00 0.00 0.00", "O -0.86 -1.48 -1.52", "O 2.10 -0.93 0.44", "O 1.00 2.07 -0.44", "O -1.28 -1.53 1.27", "O -1.69 1.35 1.12", "O -1.24 1.25 -1.70", "O 0.61 0.79 2.76", "O 0.49 1.26 4.13", "O 3.98 -1.38 1.26", "O 1.59 4.18 0.25"], "next_state_found": {"method": "HSE06", "higher_by_eV": {"HSE06": 0.14}, "net_spin_μB": 2, "structure": "One Sr lies on a 7-fold site of Hf, with 7 O at 2.24 to 3.02 Å. Of the host's other atoms, these have drawn together: O–O from 2.79 to 1.45 Å. Its largest moments, in μB, are 0.73 on O, 0.72 on O, 0.23 on O and 0.22 on O."}}, {"method": "HSE06", "charge": 1, "stable_for_fermi_levels_eV": [0.38, 0.59], "net_spin_μB": 1, "structure": "One Sr lies on a 7-fold site of Hf, with 7 O at 2.25 to 2.93 Å. Of the host's other atoms, these have drawn together: O–O from 2.79 to 1.45 Å. Its largest moments, in μB, are 0.68 on O and 0.28 on O.", "energy_eV": {"HSE06": 12182.396}, "of_which_Kumagai_Oba_correction_eV": -0.02, "nearest_atoms": ["Sr 0.00 0.00 0.00", "O 1.98 -0.96 0.44", "O -0.79 -1.52 -1.53", "O 1.08 2.04 -0.44", "O -1.23 -1.57 1.29", "O -1.65 1.34 1.14", "O -1.18 1.24 -1.72", "O 0.68 0.74 2.75", "O 0.58 1.22 4.12", "O 1.69 4.15 0.24"], "next_state_found": {"method": "HSE06", "higher_by_eV": {"HSE06": 0.25}, "net_spin_μB": 1, "structure": "One Sr lies on a 7-fold site of Hf, with 7 O at 2.31 to 2.74 Å. Of the host's other atoms, these have drawn together: O–O from 2.53 to 1.46 Å and O–Hf from 3.57 to 2.88 Å. Its largest moments, in μB, are 0.70 on O and 0.25 on O."}}, {"method": "HSE06", "charge": 0, "stable_for_fermi_levels_eV": [0.59, 1.21], "net_spin_μB": 0, "structure": "One O lies between the sites, with 1 O at 1.45 Å, 2 Hf at 2.08 to 2.78 Å and 1 Sr at 2.58 Å. One Sr lies on a 7-fold site of Hf, with 7 O at 2.27 to 2.58 Å. A 3-fold site of O is empty, 1.52 Å from the O and 1.85 Å from the Sr. Those two atoms are 2.58 Å apart.", "energy_eV": {"HSE06": 12182.983}, "of_which_Kumagai_Oba_correction_eV": 0, "nearest_atoms": ["O 0.18 -1.25 0.16", "Sr -0.89 1.07 -0.24", "O 0.14 -2.33 -0.80", "Hf 2.08 -1.42 -0.68", "O 0.22 2.91 -0.97", "O 2.79 -0.24 0.93", "O -1.81 -0.40 -1.77", "Hf 1.51 0.93 2.18", "O -0.16 1.91 1.86", "O -2.29 -0.43 1.07", "O -2.21 2.35 -1.92", "O -2.66 2.42 0.89", "O 1.06 -0.56 -2.34", "O 0.30 -0.64 2.70", "O -0.31 -3.36 1.73", "Hf -1.41 -1.77 2.38", "O 2.50 2.38 0.81", "O 2.59 -2.83 0.78"], "next_state_found": {"method": "HSE06", "higher_by_eV": {"HSE06": 0.05}, "net_spin_μB": 0, "structure": "One Sr lies on a 7-fold site of Hf, with 7 O at 2.25 to 2.92 Å. Of the host's other atoms, these have drawn together: O–O from 2.79 to 1.45 Å."}}, {"method": "HSE06", "charge": -1, "stable_for_fermi_levels_eV": null, "net_spin_μB": 1, "structure": "One Sr lies on a 7-fold site of Hf, with 7 O at 2.27 to 2.48 Å. Its largest moments, in μB, are 0.56 on O and 0.40 on O.", "energy_eV": {"HSE06": 12184.315}, "of_which_Kumagai_Oba_correction_eV": 0.184}, {"method": "HSE06", "charge": -2, "stable_for_fermi_levels_eV": [1.21, 5.69], "net_spin_μB": 0, "structure": "One Sr lies on a 7-fold site of Hf, with 7 O at 2.27 to 2.45 Å.", "energy_eV": {"HSE06": 12185.399}, "of_which_Kumagai_Oba_correction_eV": 0.542, "nearest_atoms": ["Sr 0.00 0.00 0.00", "O 1.97 1.05 0.39", "O 1.19 -1.80 -0.73", "O -0.79 1.55 -1.54", "O 0.79 -0.75 2.15", "O -1.25 1.62 1.30", "O -1.73 -1.30 1.14", "O -1.24 -1.21 -1.73"]}], "search": {"charges_tried": [-4, -3, -2, -1, 0, 1, 2], "r2SCAN_relaxations_in_the_small_cell": 361, "r2SCAN_relaxations_in_the_main_cell": 32, "HSE06_relaxations": 35}, "host_crystal": {"lattice": "relaxed in r²SCAN", "primitive_cell_Å": ["5.1140 0.0000 -0.0063", "0.0000 5.1815 0.0000", "-0.8642 0.0000 5.2243"], "atoms_Å": ["Hf 0.8923 0.2168 1.5230", "Hf 3.3574 4.9648 3.6950", "Hf 3.7896 2.8075 1.0828", "Hf 0.4602 2.3740 4.1351", "O -0.1845 3.8465 2.7241", "O 4.4343 1.3350 2.4938", "O 4.0022 1.2557 5.1060", "O 0.2476 3.9258 0.1120", "O 1.6318 0.8613 3.4243", "O 2.6180 4.3202 1.7937", "O 2.1859 3.4521 4.4058", "O 2.0639 1.7294 0.8121"], "static_permittivity_in_r2SCAN_xx_yy_zz": [19.8, 18.3, 15.0], "supercells": {"small": {"atoms": 96, "nearest_image_Å": 10.6}, "main": {"atoms": 144, "nearest_image_Å": 12.4, "matrix": [[-1, 2, -1], [1, 2, 1], [2, -1, -1]], "k_point": [0.23, -0.23, -0.208]}, "large": {"atoms": 288, "nearest_image_Å": 15.9}}}, "notes_on_the_results": {"notes_with_values_in_HSE06_unless_they_name_another_method": ["Sr_Hf(+2) has more bonds between the host's anions than at -2, so its further holes may be held by the rearranged host as much as by the defect.", "Sr_Hf(+1) has more bonds between the host's anions than at -2, so its further holes may be held by the rearranged host as much as by the defect.", "Sr_Hf(0) has more of the host's atoms off their sites than at -2, so its further carriers may be held by the rearranged host as much as by the defect.", "In HSE06 the host traps a hole by itself, 0.10 eV from the band's edge, so a further one that a defect holds no more than 0.05 eV deeper isn't counted."]}, "run_times": ["search of many r²SCAN relaxations, four at a time, in the small cell, 7 runs (96 atoms): 1,726 to 4,415 s each on 16 vCPUs (AMD EPYC).", "r²SCAN relaxation, in the main cell, 33 runs: 79 to 1,314 s each on 8 vCPUs (AMD EPYC).", "HSE06 band edges, in the primitive cell (12 atoms): 17 s on 32 vCPUs (AMD EPYC).", "r²SCAN band edges, in the primitive cell, 2 runs (12 atoms): 8 to 42 s each on 32 vCPUs (AMD EPYC).", "HSE06 relaxation, in the main cell, 36 runs: 7 to 47 s each on one H100.", "r²SCAN relaxation, in the large cell: 94 s on 32 vCPUs (AMD EPYC).", "r²SCAN relaxation, in the large cell, 5 runs: 7 to 18 s each on one H100.", "PBE0 relaxation, in the main cell, 6 runs: 7 to 17 s each on one H100.", "PBE0 band edges, in the primitive cell (12 atoms): 15 s on 32 vCPUs (AMD EPYC)."]}